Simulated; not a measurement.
{"material": "amorphous Ge₂₃Se₄₈Te₂₉", "nominal_atomic_percent": {"Ge": 23.0, "Se": 48.0, "Te": 29.0}, "how_its_cells_were_made": "A learned potential (a NEP) cooled 6 melts of about 100 atoms (starting temperature 1200 K) at 0.7 K/ps, under 0.3 GPa, and another, PET-MAD, annealed them. VASP, in r²SCAN+rVV10 without spin, then relaxed each glass's atoms and volume at 0 K. The melts were cooled under a load, which was chosen to bring six trial glasses near their measured densities. So fast a quench leaves more disorder than a real glass has, and the composition may really crystallise or unmix.", "cell": "Number 1 of 6. One cell's values scatter about the glass's.", "atoms_in_the_cell": {"Ge": 23, "Se": 48, "Te": 29}, "structure": {"method": "A learned potential's quench, last relaxed in r²SCAN+rVV10 by our DFT code.", "cubic_cell_side_angstrom": 14.974, "positions_angstrom": {"Ge": [[10.92, 11.52, 1.32], [10.37, 12.0, 4.97], [2.34, 11.05, 1.37], [1.26, 4.74, 7.15], [13.2, 2.64, 7.28], [8.15, 14.84, 5.93], [12.04, 9.03, 3.77], [5.65, 10.3, 11.22], [6.52, 3.32, 1.27], [13.08, 5.97, 5.63], [6.86, 2.12, 12.74], [14.07, 2.35, 1.28], [0.6, 14.18, 0.83], [3.06, 9.08, 13.6], [4.83, 10.57, 3.85], [5.22, 4.94, 6.89], [5.99, 8.46, 5.63], [6.69, 2.83, 4.33], [14.48, 9.25, 6.54], [9.85, 1.52, 8.03], [12.81, 4.9, 0.34], [6.63, 7.6, 9.02], [4.1, 6.18, 13.64]], "Se": [[7.61, 14.93, 11.9], [13.51, 0.1, 1.51], [3.79, 11.1, 12.51], [2.76, 7.35, 12.02], [14.09, 10.02, 4.35], [4.89, 3.63, 2.99], [6.06, 0.64, 4.99], [5.05, 12.75, 2.98], [0.25, 5.15, 5.02], [4.53, 8.0, 0.17], [12.34, 3.59, 2.3], [13.97, 1.55, 5.32], [0.76, 13.29, 13.63], [14.49, 11.2, 7.94], [6.61, 9.03, 3.42], [2.36, 0.84, 0.9], [8.14, 12.79, 4.77], [6.71, 12.09, 10.12], [5.67, 5.43, 9.19], [8.56, 11.21, 1.24], [7.33, 4.11, 6.2], [14.87, 3.53, 8.7], [12.93, 7.63, 7.32], [8.85, 3.4, 9.2], [7.82, 7.93, 7.0], [10.85, 5.66, 14.23], [4.79, 9.05, 9.38], [5.73, 1.64, 14.81], [0.74, 12.45, 2.42], [7.21, 5.37, 0.24], [1.1, 9.82, 14.72], [14.33, 6.63, 0.78], [11.65, 4.3, 6.53], [10.09, 9.65, 4.97], [12.08, 1.17, 8.8], [9.87, 1.47, 5.61], [8.4, 2.85, 2.68], [13.91, 3.18, 14.04], [5.05, 2.1, 11.05], [12.04, 12.55, 14.48], [4.91, 10.5, 6.23], [1.72, 8.4, 6.41], [11.91, 9.35, 1.45], [4.43, 6.66, 5.48], [2.8, 9.55, 3.16], [11.67, 12.83, 3.19], [8.24, 14.75, 8.31], [11.95, 6.65, 3.68]], "Te": [[5.31, 14.08, 10.96], [14.31, 7.25, 13.23], [0.95, 10.18, 9.82], [2.77, 12.88, 9.23], [9.15, 0.01, 0.54], [6.46, 5.19, 12.82], [4.58, 12.13, 0.53], [10.46, 11.78, 11.1], [3.34, 3.16, 6.78], [0.8, 14.71, 9.97], [8.66, 8.1, 10.58], [3.07, 3.67, 11.56], [2.66, 4.09, 14.24], [2.37, 13.87, 5.22], [1.41, 2.62, 2.44], [7.93, 12.84, 14.3], [12.84, 10.72, 12.26], [13.66, 8.7, 10.47], [14.81, 14.25, 6.2], [1.73, 6.94, 8.46], [9.57, 2.73, 13.39], [7.17, 8.86, 12.74], [1.56, 0.51, 12.46], [11.64, 8.04, 13.24], [4.09, 14.4, 7.35], [11.02, 0.19, 13.56], [10.3, 10.66, 8.66], [10.34, 4.15, 11.09], [11.62, 12.65, 7.13]]}}, "density": {"method": "The volume that VASP's r²SCAN+rVV10 gave after the learned potential's quench.", "known_error": "It was about 4% under the measured density in 32 chalcogenide glasses and films.", "g_per_cm3": 4.53}, "thermal_conductivity": {"method": "Calculated by the harmonic theory of Allen and Feldman, in r²SCAN+rVV10 without spin, by our plane-wave PAW DFT code. That relaxed the cell's atoms again at its volume, to 0.003 eV/Å, and found its force constants by perturbation theory, at 300 eV and Γ. They were interpolated to 4×4×4 wavevectors, with the long-ranged forces of the Born charges. A mode's diffusivity sums its couplings to the others by the heat flux, and we gave that sum's delta function a Gaussian's standard deviation of 0.34 meV, which is four spacings of the lower half of the modes. The modes have Bose–Einstein statistics, and the structure is frozen at every temperature. Anharmonicity, the long free paths of sound waves, any electrons' heat and a film's interfaces are left out.", "known_error": "It usually reads low, and it failed its check on changes. For about 35 chalcogenide glasses and films at room temperature, it gave a median of about 0.75 of the measured value, and 0.6 to 1.15 for eight in ten. Most bulk selenides read about 0.7, as did Ge₂Sb₂Te₅, the best-measured film, while one laboratory's films and two Te-rich glasses mostly read high. It followed the changes among bulk Ge–Ga–Se glasses, but among like tellurides it did worse than assuming none. Other temperatures are unchecked, and many such glasses soften or crystallise below 600 K.", "at_300_k_w_per_m_k": 0.126, "along_x_y_and_z_at_300_k_w_per_m_k": [0.0953, 0.157, 0.127], "by_temperature_w_per_m_k": {"100 K": 0.115, "150 K": 0.121, "200 K": 0.124, "250 K": 0.126, "300 K": 0.126, "400 K": 0.127, "500 K": 0.128, "600 K": 0.128}}, "dielectric_response": {"method": "Perturbation theory in r²SCAN+rVV10 by our DFT code, on one shifted k-point, with the ions' part from the harmonic modes at Γ. One soft mode can dominate that part in a cell.", "known_error": "These weren't checked against measurements, and defect levels in a quenched cell's gap can inflate them. In 99 chalcogenide cells the electronic constant was a median 6% above that of a method in VASP, and the static one 9%. In this cell, the program warned that the k-points may be too few for this response.", "electronic_dielectric_constant": 9.2, "static_dielectric_constant": 15.5, "mean_born_charges_e": {"Ge": 2.48, "Se": -1.36, "Te": 0.29}}, "run_times": ["r²SCAN+rVV10 relaxation, perturbation theory with a field and Allen–Feldman sums in our DFT code (100 atoms): 2,842 s on 16 vCPUs (AMD EPYC)."]}